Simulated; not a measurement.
{"material": "amorphous SiO₂/largely crystalline HfO₂ with an oxide layer of 50% Sn and 50% Ti, at 10.9×10¹⁴ cations/cm²", "family": "thinner and thicker dipole layers between amorphous silica and largely crystalline hafnia", "design": {"dopant": "Ti", "codopant": "Sn", "share": 50, "cations": 12}, "added_cations_1e14_per_cm2": {"Sn": 5.44, "Ti": 5.44}, "method": "Learned potentials made this structure. NEP89 quenched the two films, and PET-MAD relaxed them, and then, with every mass set to 25 u, melted the middle of the stack at 5000 K, held it at 3200 K for 4.5 ps, cooled it to 1400 K in 9 ps and then to 100 K, and relaxed it. r²SCAN at 500 eV (PAW, Γ point, dipole correction) then relaxed it for up to 12 steps, towards 0.12 eV/Å. Atoms tagged 0 stayed where the potentials put them, and those tagged 2 moved as one body. The undoped stacks' and crystalline oxides' values were calculated beforehand in the DFT code, with the same PAW files. A threshold shift is the vacuum step of a blank, which is the same stack with a layer of HfO₂, less this stack's. The blank's layer has as many cations as this one. What HSE06 adds to the blank is taken from a blank with eight. No cell was tested for whether bonds still join the silica to the hafnia.", "check_against_measurements": "At this dose the method failed its check. With La, Al and Y, mean shifts from the blank were 0.37 V off, where predicting no shift gives 0.29, though the three came out in the measured order. From the stack with no layer, which wasn't the check's zero, they were 0.20 V off. The measured values were interpolated or scaled from other doses, and the other elements and quantities are unchecked at this one. No measured shift was compared for Sn. Measured with Ti alone, in other stacks: about +0.25 V for 1 nm of its oxide (Maeng et al., Applied Physics Letters 96, 082905, 2010).", "limits": "There is no silicon channel, gate metal or fixed charge, and the layer was put at the interface by hand. The potentials have no explicit long-range electrostatics. PET-MAD's energies favour large dipoles more than r²SCAN's do, so it probably exaggerates differences between layers. The slab's free faces can set its gap. The melt's height is fixed by an assumed volume for each oxide, which the added thickness mostly repeats.", "note": "This is one small glass. Its step scatters from glass to glass by 0.6 to 1.2 V, depending on the layer, so only the mean of many is a prediction. A state's shares are as the DFT code divides it among the atoms, and another division would give other shares.", "zero_of_the_shifts": "The blank only adds HfO₂ to HfO₂, which should shift nothing, yet its vacuum step lies 0.41 ± 0.05 V from that of the stack with no layer, for an unknown cause. So the zero of these shifts is unsure by about that much, and those from the blank were mostly more negative than the measured ones. This layer's mean shift is negative from the blank and positive from the stack with no layer, so the calculation doesn't show which way it moves a threshold.", "threshold_shift_of_all_cells_V": {"mean": -0.137, "standard_error": 0.065, "cells": 120, "mean_from_the_stack_with_no_layer": 0.294}, "r2SCAN": {"vacuum_step_hafnia_less_silica_eV": -0.802, "slab_gap_eV": 2.875, "highest_filled_state_shares": {"Si": 0.0, "O": 0.95, "Hf": 0.05, "Sn": 0.0, "Ti": 0.0}, "lowest_empty_state_shares": {"Si": 0.01, "O": 0.23, "Hf": 0.03, "Sn": 0.03, "Ti": 0.71}, "threshold_shift_V": -1.191, "largest_force_left_eV_per_angstrom": 0.095, "dopants": {"Sn": {"effective_coordination_number": 5.32, "oxygen_bond_angstrom": 2.043, "share_of_its_oxygens_on_Si": 0.34, "share_of_its_oxygens_on_Hf": 0.69}, "Ti": {"effective_coordination_number": 4.45, "oxygen_bond_angstrom": 1.894, "share_of_its_oxygens_on_Si": 0.19, "share_of_its_oxygens_on_Hf": 0.85}}, "Si_O_Si_bridges": 40, "oxygens_on_one_Si": 16, "O_O_bonds": 0}, "structure_from_the_learned_potentials": {"cell_angstrom": [10.5, 10.5, 31.0], "elements": "Si Si Si O O Si O Si O O O O O Si O Si O Si O O O Si O O Si O O O O O Si Si Si O Si Si O Si O O O O Si O Si O O O O O Si Si O O O Si Si O O O Si O O Si O O O O O O O O O O Hf O Hf Hf Hf O O Hf O O O O O O Hf Hf O Hf Hf O O Hf Hf O O Hf Hf Hf O O O Hf O Hf O Hf Hf O O O O O Hf O O Hf O O O O O O O O O O Hf O O O O O Hf O O Hf O O O Hf O Sn O O O O Ti Sn Sn Ti O Ti O O O O O O Sn O Ti O O O O Sn O O O Ti O Ti O O O Sn", "tags": "011111111000010101011101111100100011001111100111110000000001000010010111211122221121122112212122121221212111221211121122111121211211222121222221111111111111111111111111111111111111", "positions_angstrom": [[6.223, 4.49, 6.837], [6.127, 4.304, 9.952], [8.495, 2.817, 11.065], [2.658, 1.38, 14.413], [9.444, 9.151, 12.048], [2.251, 5.453, 10.041], [0.744, 5.214, 9.567], [7.067, 5.043, 14.581], [2.712, 4.869, 11.528], [4.187, 0.811, 6.186], [7.568, 8.087, 6.288], [6.368, 3.982, 8.365], [7.666, 4.291, 6.089], [0.444, 1.496, 18.492], [9.73, 7.758, 7.769], [3.414, 3.546, 10.781], [4.166, 2.169, 8.38], [7.859, 8.821, 12.067], [9.373, 4.705, 8.023], [5.712, 4.238, 14.142], [1.616, 1.849, 17.39], [9.634, 1.912, 13.739], [4.89, 8.663, 6.641], [7.801, 3.774, 15.468], [0.252, 8.574, 12.805], [5.66, 5.846, 10.159], [7.439, 7.495, 11.216], [7.072, 9.997, 11.236], [3.679, 10.112, 8.48], [10.27, 10.38, 7.497], [7.433, 0.109, 9.73], [9.988, 9.17, 8.51], [6.169, 7.696, 7.097], [6.127, 0.39, 8.662], [6.139, 7.372, 10.245], [4.232, 9.642, 11.405], [9.416, 6.224, 5.74], [9.2, 7.764, 6.234], [9.896, 3.242, 10.392], [3.101, 4.269, 9.292], [0.216, 7.453, 19.404], [0.249, 1.492, 12.651], [1.753, 8.284, 10.319], [8.571, 9.499, 9.188], [10.389, 3.931, 9.036], [2.688, 2.188, 11.264], [8.043, 1.542, 10.138], [7.482, 4.034, 10.762], [0.915, 7.701, 11.588], [7.556, 8.706, 13.675], [9.216, 4.729, 6.393], [3.746, 9.859, 6.86], [6.428, 7.874, 8.72], [5.076, 3.48, 6.231], [2.205, 9.547, 6.319], [0.645, 10.102, 6.163], [0.906, 2.618, 6.494], [0.977, 9.071, 9.131], [0.717, 1.18, 5.692], [5.026, 3.381, 10.738], [3.995, 2.358, 6.76], [5.842, 6.102, 6.799], [2.51, 2.918, 6.368], [4.596, 0.791, 9.143], [4.652, 0.543, 10.713], [0.59, 2.769, 8.114], [10.373, 3.712, 5.817], [10.418, 2.765, 14.953], [10.183, 8.895, 5.468], [5.573, 9.027, 15.479], [4.007, 10.133, 12.925], [4.977, 8.293, 10.975], [9.714, 4.615, 23.71], [10.397, 7.798, 14.222], [6.234, 1.524, 21.267], [3.284, 8.588, 18.329], [0.965, 0.48, 24.003], [6.214, 8.388, 25.099], [2.71, 3.142, 25.102], [6.214, 9.862, 23.71], [7.981, 0.758, 21.925], [9.744, 0.269, 21.042], [6.213, 1.89, 23.517], [6.738, 6.294, 15.594], [7.34, 0.278, 17.239], [4.462, 1.845, 25.475], [0.963, 1.85, 25.475], [1.062, 0.633, 21.9], [4.217, 1.872, 18.139], [9.713, 3.144, 25.102], [2.715, 9.865, 23.716], [6.225, 7.088, 21.19], [6.21, 3.141, 25.101], [9.484, 4.887, 20.445], [0.963, 7.098, 25.475], [9.716, 8.393, 25.104], [7.408, 10.108, 15.333], [2.714, 1.892, 23.516], [1.653, 4.339, 15.926], [4.463, 0.478, 24.001], [4.461, 5.727, 23.995], [4.126, 10.382, 15.014], [6.216, 7.139, 23.513], [4.831, 2.995, 21.074], [7.959, 1.846, 25.473], [7.603, 8.936, 18.739], [4.307, 5.782, 21.841], [9.576, 6.969, 21.146], [7.964, 7.095, 25.468], [0.962, 5.732, 23.999], [4.398, 9.569, 19.799], [0.959, 4.292, 25.528], [8.361, 0.279, 19.443], [0.944, 6.072, 21.751], [0.683, 4.541, 18.194], [4.462, 4.286, 25.523], [9.761, 4.11, 16.533], [3.573, 3.787, 18.678], [9.719, 1.894, 23.518], [2.714, 8.391, 25.102], [4.233, 5.962, 16.906], [4.446, 0.512, 21.82], [7.957, 7.098, 19.632], [4.428, 8.134, 21.22], [7.962, 4.288, 25.524], [7.86, 6.115, 21.931], [9.716, 9.865, 23.715], [5.933, 5.373, 19.942], [0.787, 9.411, 16.851], [6.212, 4.612, 23.71], [2.692, 1.681, 21.376], [6.516, 9.028, 20.516], [4.465, 7.093, 25.468], [2.712, 7.142, 23.515], [9.724, 7.144, 23.516], [5.724, 8.579, 18.264], [7.962, 5.727, 23.997], [2.434, 3.644, 21.202], [2.71, 4.614, 23.713], [7.963, 0.477, 24.002], [4.465, 9.535, 25.527], [7.962, 9.537, 25.527], [0.966, 9.54, 25.532], [0.906, 4.445, 20.159], [8.14, 5.733, 13.588], [2.506, 5.297, 17.574], [9.54, 2.016, 17.762], [8.569, 2.628, 12.681], [9.45, 8.917, 21.216], [0.4, 10.477, 19.121], [2.066, 2.603, 15.746], [2.063, 0.826, 12.57], [8.503, 7.164, 15.019], [1.32, 8.646, 18.7], [1.317, 9.63, 13.383], [4.213, 4.52, 20.373], [9.692, 5.917, 16.029], [3.859, 2.891, 16.185], [5.877, 1.038, 14.841], [0.564, 2.357, 19.897], [3.066, 8.582, 15.414], [2.626, 5.817, 19.726], [5.849, 2.889, 15.575], [1.585, 7.072, 17.118], [7.715, 1.68, 18.348], [8.291, 4.325, 18.045], [6.118, 2.569, 17.535], [8.806, 0.733, 14.496], [4.008, 0.362, 16.912], [4.527, 7.879, 16.798], [3.146, 0.855, 19.583], [5.662, 0.846, 19.392], [2.601, 7.021, 9.774], [1.263, 8.2, 15.749], [2.162, 8.871, 20.455], [7.787, 4.662, 19.652], [2.656, 9.493, 10.955], [7.417, 2.831, 20.056], [8.278, 8.588, 16.448], [2.684, 7.157, 21.378]]}, "structure_after_r2SCAN": {"cell_angstrom": [10.5, 10.5, 31.0], "elements": "Si Si Si O O Si O Si O O O O O Si O Si O Si O O O Si O O Si O O O O O Si Si Si O Si Si O Si O O O O Si O Si O O O O O Si Si O O O Si Si O O O Si O O Si O O O O O O O O O O Hf O Hf Hf Hf O O Hf O O O O O O Hf Hf O Hf Hf O O Hf Hf O O Hf Hf Hf O O O Hf O Hf O Hf Hf O O O O O Hf O O Hf O O O O O O O O O O Hf O O O O O Hf O O Hf O O O Hf O Sn O O O O Ti Sn Sn Ti O Ti O O O O O O Sn O Ti O O O O Sn O O O Ti O Ti O O O Sn", "tags": "011111111000010101011101111100100011001111100111110000000001000010010111211122221121122112212122121221212111221211121122111121211211222121222221111111111111111111111111111111111111", "positions_angstrom": [[6.223, 4.49, 6.837], [6.102, 4.3, 9.942], [8.471, 2.823, 11.005], [2.569, 1.403, 14.207], [9.429, 9.125, 11.905], [2.26, 5.444, 10.011], [0.745, 5.215, 9.562], [7.032, 5.108, 14.336], [2.713, 4.833, 11.484], [4.187, 0.811, 6.186], [7.568, 8.087, 6.288], [6.368, 3.982, 8.365], [7.666, 4.291, 6.089], [0.309, 1.592, 18.201], [9.73, 7.758, 7.769], [3.397, 3.517, 10.71], [4.166, 2.169, 8.38], [7.843, 8.816, 11.987], [9.373, 4.705, 8.023], [5.68, 4.315, 13.858], [1.499, 1.971, 17.126], [9.643, 1.845, 13.567], [4.89, 8.663, 6.641], [7.74, 3.806, 15.203], [0.19, 8.53, 12.707], [5.612, 5.833, 10.145], [7.417, 7.485, 11.164], [7.051, 10.007, 11.195], [3.679, 10.112, 8.48], [10.27, 10.38, 7.497], [7.434, 0.114, 9.7], [9.988, 9.17, 8.51], [6.169, 7.696, 7.097], [6.127, 0.39, 8.662], [6.11, 7.351, 10.222], [4.226, 9.628, 11.365], [9.416, 6.224, 5.74], [9.2, 7.764, 6.234], [9.886, 3.25, 10.38], [3.105, 4.278, 9.235], [0.004, 7.574, 19.047], [0.189, 1.355, 12.433], [1.756, 8.258, 10.287], [8.571, 9.499, 9.188], [10.389, 3.931, 9.036], [2.653, 2.154, 11.138], [8.03, 1.558, 10.076], [7.464, 4.048, 10.74], [0.915, 7.653, 11.537], [7.546, 8.732, 13.585], [9.216, 4.729, 6.393], [3.746, 9.859, 6.86], [6.428, 7.874, 8.72], [5.076, 3.48, 6.231], [2.205, 9.547, 6.319], [0.645, 10.102, 6.163], [0.906, 2.618, 6.494], [0.977, 9.071, 9.131], [0.717, 1.18, 5.692], [5.009, 3.354, 10.705], [3.995, 2.358, 6.76], [5.842, 6.102, 6.799], [2.51, 2.918, 6.368], [4.596, 0.791, 9.143], [4.652, 0.54, 10.705], [0.59, 2.769, 8.114], [10.373, 3.712, 5.817], [10.443, 2.756, 14.71], [10.183, 8.895, 5.468], [5.534, 9.133, 15.298], [3.958, 10.12, 12.861], [4.948, 8.274, 10.938], [9.534, 4.742, 23.383], [10.296, 7.805, 14.116], [6.08, 1.671, 20.977], [3.15, 8.671, 18.102], [0.786, 0.607, 23.676], [6.034, 8.516, 24.773], [2.53, 3.269, 24.775], [6.034, 9.99, 23.384], [7.814, 0.884, 21.624], [9.582, 0.386, 20.773], [6.034, 2.017, 23.19], [6.66, 6.303, 15.405], [7.227, 0.403, 17.048], [4.282, 1.972, 25.148], [0.784, 1.978, 25.148], [0.907, 0.755, 21.584], [4.113, 2.033, 17.914], [9.534, 3.271, 24.776], [2.536, 9.992, 23.39], [6.045, 7.213, 20.885], [6.031, 3.268, 24.775], [9.324, 5.023, 20.117], [0.784, 7.226, 25.149], [9.537, 8.52, 24.777], [7.352, 10.186, 15.2], [2.534, 2.02, 23.19], [1.581, 4.44, 15.63], [4.284, 0.606, 23.675], [4.282, 5.854, 23.669], [4.103, 10.539, 14.904], [6.037, 7.266, 23.186], [4.625, 3.079, 20.635], [7.78, 1.973, 25.146], [7.523, 9.08, 18.538], [4.13, 5.911, 21.517], [9.399, 7.084, 20.823], [7.785, 7.223, 25.142], [0.783, 5.859, 23.672], [4.276, 9.723, 19.497], [0.78, 4.42, 25.202], [8.232, 0.498, 19.196], [0.771, 6.199, 21.424], [0.552, 4.644, 17.887], [4.283, 4.414, 25.196], [9.672, 4.13, 16.282], [3.404, 3.95, 18.332], [9.54, 2.022, 23.192], [2.535, 8.518, 24.775], [4.095, 6.098, 16.625], [4.289, 0.646, 21.515], [7.765, 7.151, 19.327], [4.246, 8.266, 20.892], [7.782, 4.415, 25.198], [7.683, 6.219, 21.607], [9.536, 9.992, 23.388], [5.738, 5.492, 19.619], [0.736, 9.623, 16.568], [6.033, 4.739, 23.383], [2.538, 1.817, 21.064], [6.384, 9.152, 20.276], [4.286, 7.221, 25.142], [2.533, 7.269, 23.188], [9.545, 7.272, 23.189], [5.622, 8.699, 18.049], [7.783, 5.854, 23.671], [2.271, 3.779, 20.887], [2.531, 4.742, 23.387], [7.784, 0.604, 23.675], [4.286, 9.662, 25.2], [7.783, 9.664, 25.201], [0.786, 9.668, 25.205], [0.738, 4.552, 19.845], [8.12, 5.839, 13.41], [2.348, 5.463, 17.257], [9.424, 2.124, 17.448], [8.549, 2.609, 12.604], [9.17, 9.032, 20.792], [0.235, 10.582, 18.829], [1.948, 2.699, 15.477], [2.025, 0.743, 12.41], [8.411, 7.222, 14.927], [1.162, 8.758, 18.409], [1.263, 9.568, 13.322], [4.034, 4.662, 20.032], [9.562, 5.938, 15.875], [3.793, 2.916, 15.884], [5.862, 1.131, 14.621], [0.39, 2.476, 19.592], [3.058, 8.743, 15.218], [2.456, 5.951, 19.408], [5.772, 2.994, 15.314], [1.438, 7.233, 16.794], [7.602, 1.878, 18.105], [8.155, 4.367, 17.765], [6.008, 2.714, 17.279], [8.838, 0.698, 14.367], [3.969, 0.435, 16.806], [4.437, 8.0, 16.589], [2.989, 0.98, 19.292], [5.542, 0.963, 19.126], [2.62, 7.012, 9.736], [1.229, 8.435, 15.448], [1.905, 8.97, 20.191], [7.62, 4.838, 19.335], [2.636, 9.494, 10.919], [7.249, 2.998, 19.792], [8.18, 8.657, 16.356], [2.513, 7.283, 21.059]]}, "run_times": ["melt and quench of 2 cells with the learned potential PET-MAD, 64 runs (180 atoms): 2,502 to 6,397 s each on 4 vCPUs (AMD EPYC, Intel Xeon).", "r²SCAN relaxation, 127 runs (180 atoms): 124 to 801 s each on 16 vCPUs (AMD EPYC, Intel Xeon).", "HSE06 single point, 4 runs (180 atoms): 538 to 1,555 s each on 16 vCPUs (AMD EPYC, Intel Xeon)."]}